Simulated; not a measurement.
{"formula": "CsRbReO4", "space_group": "I-4", "property": "effective masses", "method": {"name": "r²SCAN+rVV10 without spin–orbit coupling or phonons, as the bare bands' conductivity masses, averaged over each edge's carriers at 300 K", "program": "The DFT code and BoltzTraP2 26.3.1"}, "notes": ["A carrier's mass is the harmonic mean over directions.", "The distance to the next band is the least at one k-point, among the states within 0.1 eV of the edge.", "The masses are averaged over magnetic domains.", "Spin–orbit coupling on its heavy atoms can change the masses markedly.", "The moments are held in their order, which a real crystal may have lost at 300 K. Another order, even of nearly the same energy, can halve or double a heavy mass.", "Values are capped at 50 mₑ. A heavier mass is only rough, and the interpolation's noise can make it far too light.", "The remaining notes are on the crystal's structure and ground state.", "r²SCAN+rVV10 can choose the wrong magnetic order, or give one to a crystal that really has none."], "caution": "Some of these results are doubtful; see the notes after them.", "values": {"electron_mass_mₑ": 6.1, "electron_masses_by_direction_mₑ": {"in the ab plane": 7.7, "along c": 4.3}, "electron_density_of_states_mass_mₑ": 4.2, "effective_density_of_conduction_states_at_300_K_per_cm3": 2.2e+20, "distance_to_the_next_conduction_band_of_its_spin_eV": 0.33, "hole_mass_mₑ": "over 50", "hole_masses_by_direction_mₑ": {"in the ab plane": "over 50", "along c": "over 50"}, "hole_density_of_states_mass_mₑ": 26, "effective_density_of_valence_states_at_300_K_per_cm3": 3.3e+21, "distance_to_the_next_valence_band_of_its_spin_eV": "over 3"}, "structure": {"cell": {"a": 6.819, "c": 8.446}, "sites": [["Cs", "2a", 0, 0, 0], ["Rb", "2b", 0, 0, 0.5], ["Re", "2c", 0, 0.5, 0.25], ["O", "8g", 0.1517, 0.3228, 0.3438]], "relaxed_in": "r²SCAN+rVV10", "starting_structure": "a calculated one from the Alexandria database"}, "ground_state": {"method": "r²SCAN+rVV10", "program": "dft", "energy_above_hull_meV_per_atom": 133, "magnetic_order": "antiferromagnetic"}, "notes_on_the_results": {"notes": ["Holes: 150 mₑ in the ab plane and 620 along c, with a harmonic mean of 200. Their density-of-states mass, with all bands and valleys, is 26.0 mₑ. At the edge's own wavevector, the next band of its spin lies 3.23 eV lower. Among the states within 0.1 eV of the edge, that vertical distance falls to about 3.15 eV.", "The gap of these bands, 1.25 eV, is well under HSE06's, 2.24, so their edges may be other states than the real ones, or have other shapes.", "The magnetic cell is twice as large as the crystal's primitive cell. That folds the bands, so the next band can be the same one, brought from another wavevector.", "The remaining notes are on the crystal's structure and ground state.", "Where a spin is spread over several atoms, as here, the gap in r²SCAN+rVV10 was typically about half of HSE06's in our tests."], "on_the_method": {"known_error": "We have no test on magnets or on bands as narrow as its electrons' and holes', whose masses depend strongly on the functional, and whose real carriers often hop as small polarons."}}, "run_times": {"this_property": ["r²SCAN+rVV10 single point with band energies, 4 runs (14 atoms, 96 k-points, spin-polarised): from 16 s (bands at 44 k-points) to 91 s (bands at 320 k-points) on 16 vCPUs, summing to 2.8 min.", "BoltzTraP2, band interpolation and Boltzmann transport (14 atoms, 6 bands, 101 irreducible k-points): 2 s on 4 vCPUs (AMD EPYC).", "Together these used 45 vCPU-minutes."]}}